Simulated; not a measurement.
{"property": "core-level binding energies and their shifts (XPS)", "surface": "Si(100)-(2×1), with one H on each dimer atom", "species": "What this step leaves on the surface.", "step": "Ligand exchange on a hydrogen-ended face, on Si(100)-(2×1), with one H on each dimer atom: SiH₂(NEt₂)₂ binds at Si–H and loses NEt₂ as HNEt₂", "equation": "Si–H* + SiH₂(NEt₂)₂ → Si–SiH₂(NEt₂)* + HNEt₂", "notation": "A star marks what is bound to the surface. NEt₂ is diethylamido.", "molecules": ["SiH₂(NEt₂)₂, bis(diethylamino)silane (BDEAS)", "HNEt₂, diethylamine"], "structure_from": "r²SCAN+rVV10 in our DFT code relaxed it, after a search with a learned potential. In that functional the step's energy is +0.07 eV, where a negative one is downhill. That doesn't show that the step occurs, and the product may have lower forms.", "series": ["Core levels after a step on several surfaces: SiH₂(NEt₂)₂ binds at X–H and loses NEt₂ as HNEt₂, changing the surface", "Core levels after a step on Si(100)-(2×1), with one H on each dimer atom: SiH₂L₂ binds at Si–H and loses L as HL, changing the ligand L", "Core levels after a step on Si(100)-(2×1), with one H on each dimer atom: a precursor of Si binds at Si–H and loses NEt₂ as HNEt₂, changing the rest of the precursor"], "slab": "The slab was cut from the bulk crystal, with 7 atomic layers and an H-capped back. The lowest 2 layers and their H are held. Here its cell has 57 Si, 35 H, 4 C and N in all, on 1.18 nm², which makes 0.85 of the added species per nm². This is the flat monohydride, whereas a wafer that was last cleaned in HF is rougher and richer in H.", "definition": "A binding energy is the energy that takes one electron out of that atom's core shell, with the other electrons relaxed and the nuclei held, as in the main line of an X-ray photoelectron spectrum (XPS). It counts from the clean face's vacuum level, with the substrate's own lines held where they are on the clean face, as spectra are aligned in practice. A measured spectrum counts from the sample's Fermi level, and so lies several eV lower, so it's the distances between the lines here, the substrate's included, that compare with one. A shift is this line less the other, so that a positive one is a higher binding energy. Its initial-state part is the change in the depth of the shell's Kohn–Sham level without a hole, and its final-state part is the rest, which is negative where the hole is better screened. Satellites, multiplets and vibrations are left out.", "method": "Plane-wave PAW DFT in VASP 6.6.1, in r²SCAN, HSE06 and PBEsol, all on that one structure, with a cutoff of 450 eV, real-space projectors, Gaussian smearing of 0.05 eV, a shifted 2×2 mesh, and the Coulomb kernel cut off across the vacuum. The PAW files are Si_GW, H, C and N_GW. Each energy is the difference of two self-consistent total energies, with and without the hole (ΔSCF). The hole is spherical and has no spin, and the rest of the core is frozen. The runs have no spin. The electron leaves the slab. Our own classical correction turns the thin slab, with a hole in every cell, into a thick solid with one hole. It treats the hole as a charge in a layered dielectric (after Komsa and Pasquarello, Phys. Rev. Lett. 110, 095505, 2013), whose permittivity is the slab's own answer to a field in r²SCAN. With a hole the bands' fillings are held, with few or no empty bands, so VASP's warnings of too few bands and of their order are expected. The energy is minimised until a step gains under 3 meV, or for at most 16 steps (twice, if those still gain over 30), in PBEsol from the ground state's orbitals, and then in each other functional from the last one's. That aims at the state which grows out of the ground state, though where the hole pulls an empty level down, electrons can drift into it. HSE06 took one point of that mesh, plus r²SCAN's change from there to the whole mesh. Charges are Bader's, from critic2, and count the hole's own. They're only a rough guide to a shift, since a hole makes its atom's basin swell, and the border between two atoms of one element moves easily. So a species' gain of Bader electrons overstates what the hole draws from the slab, most of all where its atom is bonded to the surface. A bond here is a distance within about 0.4 Å of the sum of two covalent radii. For H that is 0.3 Å, so a line's fragment may be named without an H that bridges to the surface.", "scale": "The calculation gives only differences, so each functional is made to match one measured line of each element, which no shift depends on: Si 2p3/2 at 107.1 eV in SiH4 gas (our estimate from the 107.3 eV that Ozaki et al., 2016 give for Si 2p, which we take for the doublet's centre); N 1s at 405.52 eV in NH3 gas (as given by Jana and Herbert, 2023); C 1s at 290.84 eV in CH4 gas (as given by Wang and Chong, 2025).", "known_errors": "Our lab check was on bare and ended faces of Si, Ge, diamond and SiC, small organic molecules on Si and Ge, and bare III–V faces. r²SCAN missed 31 measured shifts between two lines of one element in one sample by 0.12 eV on average, or 25% of their mean size (HSE06 by 0.12 eV and PBEsol by 0.14 eV), and by 0.6 at most, and had the right sign in 24 of the 25 of 0.2 eV or more. It missed 6 distances between lines of unlike elements by 0.17 eV on average, or 0.06% (HSE06 by 0.16 eV and PBEsol by 0.24 eV), and by 0.3 at most. In a change of those from one species or surface to another it missed by 0.23 eV, or 25% of the changes' mean size. That met our own marks. It had no case like this one, with such a species on this sort of substrate, so these values' errors may be larger. On the molecules by which we chose the PAW files, r²SCAN's shifts differed on average from those of all-electron PySCF, whose whole core relaxes, by 0.18 eV for Si (7%; 6 molecules; 0.11 eV in the final-state part alone), 0.04 eV for N (1%; 8 molecules; 0.02 eV in the final-state part alone) and 0.05 eV for C (1%; 10 molecules; 0.03 eV in the final-state part alone). In tests on a few insulators and semiconductors, a line moved by 0.03 eV on average and 0.16 at most with the holes twice as far apart, at the same coverage (21 holes, in PBEsol); by 0.03 eV on average and 0.10 at most with a thicker slab (9 holes, in PBEsol); by 0.01 eV on average and 0.08 at most with a finer k-mesh (15 holes, in PBEsol); by 0.03 eV on average and 0.13 at most with a cutoff of 600 eV and exact projectors (9 holes, in r²SCAN). No shift of a surface species from a free molecule was checked against measurements, and such a one also has the error of the face's vacuum level. The lines are for this coverage, and include the field of the species in the other cells. In three PBEsol tests outside metals, a quarter of the coverage moved a line by 0.14 to 0.37 eV, or 14 to 27% of the species' change to the vacuum level. A line also depends on its structure: bonds 0.02 Å shorter moved one molecule's Hf 4f by 0.22 eV.", "substrate": {"about": "Its own lines are of a hole on one atom near the clean slab's middle, which is only 4 Å under its outermost atoms, moved by their initial-state shifts to the mean of that element's atoms there.", "binding_energy_eV": {"Si 2p3/2": {"r²SCAN": 103.85, "HSE06": 103.91, "PBEsol": 103.99}}, "standard_deviation_of_those_atoms'_levels_in_r²SCAN_eV": {"Si": 0.17}, "electronic_permittivity_in_the_slab's_middle_in_r²SCAN": 11.3, "change_of_the_vacuum_level_from_the_clean_face's_in_r²SCAN_eV": -0.33}, "lines": [{"line": "Si 2p3/2", "atom": "Si1", "which_is": "Si in C4H12NSi, bonded to 2 H and N, and to Si of the surface", "atoms_like_it_with_itself": 1, "bond_lengths_ang": {"H": [1.49, 1.49], "N": [1.71], "surface Si": [2.36]}, "height_over_the_clean_face's_outermost_heavy_atom_ang": 2.1, "binding_energy_eV": {"r²SCAN": 104.92, "HSE06": 104.94, "PBEsol": 104.9}, "shifts": [{"from": "the substrate's own line", "eV": {"r²SCAN": 1.07, "HSE06": 1.03, "PBEsol": 0.91}, "initial-state_part_in_r²SCAN_eV": -0.03, "final-state_part_in_r²SCAN_eV": 1.1}, {"from": "free SiH2(NEt2)2's Si bonded to 2 H and 2 N", "eV": {"r²SCAN": -1.2, "HSE06": -1.22, "PBEsol": -1.16}, "initial-state_part_in_r²SCAN_eV": 0.69, "final-state_part_in_r²SCAN_eV": -1.89}], "in_r²SCAN": {"bader_charge_without_and_with_the_hole_e": [2.22, 1.24], "species'_gain_of_bader_electrons_with_the_hole": 0.91, "correction_for_the_hole's_images_already_included_eV": 2.83}}, {"line": "N 1s", "atom": "N2", "which_is": "N in C4H12NSi, bonded to 2 C and Si", "atoms_like_it_with_itself": 1, "bond_lengths_ang": {"C": [1.46, 1.46], "Si": [1.71]}, "height_over_the_clean_face's_outermost_heavy_atom_ang": 3.2, "binding_energy_eV": {"r²SCAN": 402.8, "HSE06": 402.79, "PBEsol": 402.94}, "shifts": [{"from": "free SiH2(NEt2)2's N bonded to 2 C and Si", "eV": {"r²SCAN": -0.74, "HSE06": -0.78, "PBEsol": -0.77}, "initial-state_part_in_r²SCAN_eV": 0.65, "final-state_part_in_r²SCAN_eV": -1.39}], "in_r²SCAN": {"bader_charge_without_and_with_the_hole_e": [-1.59, -1.35], "species'_gain_of_bader_electrons_with_the_hole": 0.6, "correction_for_the_hole's_images_already_included_eV": 3.07}}, {"line": "C 1s", "atom": "C3", "which_is": "C in C4H12NSi, bonded to 2 H, N and C", "atoms_like_it_with_itself": 2, "bond_lengths_ang": {"H": [1.09, 1.1], "N": [1.46], "C": [1.53]}, "height_over_the_clean_face's_outermost_heavy_atom_ang": 4.2, "binding_energy_eV": {"r²SCAN": 290.53, "HSE06": 290.53, "PBEsol": 290.52}, "shifts": [{"from": "free SiH2(NEt2)2's C bonded to 2 H, N and C", "eV": {"r²SCAN": -0.64, "HSE06": -0.66, "PBEsol": -0.66}, "initial-state_part_in_r²SCAN_eV": 0.49, "final-state_part_in_r²SCAN_eV": -1.13}], "in_r²SCAN": {"bader_charge_without_and_with_the_hole_e": [0.45, -0.73], "species'_gain_of_bader_electrons_with_the_hole": 0.34, "correction_for_the_hole's_images_already_included_eV": 3.28}}, {"line": "C 1s", "atom": "C4", "which_is": "C in C4H12NSi, bonded to 3 H and C", "atoms_like_it_with_itself": 2, "bond_lengths_ang": {"H": [1.09, 1.09, 1.09], "C": [1.52]}, "height_over_the_clean_face's_outermost_heavy_atom_ang": 3.8, "binding_energy_eV": {"r²SCAN": 289.44, "HSE06": 289.43, "PBEsol": 289.44}, "shifts": [{"from": "free SiH2(NEt2)2's C bonded to 3 H and C", "eV": {"r²SCAN": -0.76, "HSE06": -0.78, "PBEsol": -0.79}, "initial-state_part_in_r²SCAN_eV": 0.36, "final-state_part_in_r²SCAN_eV": -1.12}], "in_r²SCAN": {"bader_charge_without_and_with_the_hole_e": [-0.01, -1.13], "species'_gain_of_bader_electrons_with_the_hole": 0.27, "correction_for_the_hole's_images_already_included_eV": 3.23}}, {"line": "Si 2p3/2", "atom": "Si5", "which_is": "surface Si bonded to 3 Si, and to Si of the species", "atoms_like_it_with_itself": 1, "bond_lengths_ang": {"Si": [2.36, 2.36, 2.41], "species Si": [2.36]}, "height_over_the_clean_face's_outermost_heavy_atom_ang": 0.0, "binding_energy_eV": {"r²SCAN": 103.75, "HSE06": 103.83, "PBEsol": 103.9}, "shifts": [{"from": "the substrate's own line", "eV": {"r²SCAN": -0.09, "HSE06": -0.08, "PBEsol": -0.09}, "initial-state_part_in_r²SCAN_eV": -0.19, "final-state_part_in_r²SCAN_eV": 0.1}], "in_r²SCAN": {"bader_charge_without_and_with_the_hole_e": [-0.04, -1.48], "correction_for_the_hole's_images_already_included_eV": 2.53}}], "agreement_of_the_functionals": {"shifts_whose_sign_they_agree_on": 5, "shifts_whose_sign_they_disagree_on": 0, "other_shifts_within_0.1_eV_of_zero_in_one_or_more": 1, "their_mean_span": "0.06 eV, or 7% of the shifts' mean size"}, "clean_face's_top_atoms'_binding_energies_in_r²SCAN_eV": ["Si bonded to H and 3 Si, 0.0 Å deep: 104.12", "Si bonded to 4 Si, 1.2 Å deep: 103.87"], "structure": {"about": "In Å, with z along the outward normal. The atoms with lines are numbered, and the rest of the species and the slab's nearest atoms follow.", "cell_ang": [[10.872, 0.0, 0.0], [0.0, 10.872, 0.0], [0.0, 0.0, 24.0]], "atoms": ["Si1 0.00 0.00 0.00", "N2 -1.12 -0.76 1.04", "C3 -0.71 -1.68 2.09", "C4 -3.29 0.25 1.69", "Si5 0.47 -0.96 -2.10", "H 1.29 0.11 0.73", "H -0.51 1.36 -0.35", "C -0.58 -3.13 1.64", "C -2.55 -0.70 0.76", "H 0.17 -3.22 0.84", "H -1.52 -3.52 1.25", "H -0.27 -3.77 2.46", "H -1.43 -1.62 2.92", "H 0.25 -1.34 2.50", "H -2.70 -0.37 -0.28", "H -2.99 -1.70 0.81", "H -3.17 -0.05 2.73", "H -2.90 1.27 1.59", "H -4.36 0.27 1.46", "H -2.67 -3.35 -0.76", "Si -1.31 -1.90 -3.34", "Si 1.41 0.79 -3.37", "Si 2.17 -2.68 -2.12", "H -2.90 2.39 -0.73", "H -5.61 -0.35 -0.74", "H 2.56 -3.06 -0.73", "H 2.81 2.12 -0.75", "H -0.17 -5.78 -0.73", "Si -2.25 -3.70 -2.14", "Si -0.03 -3.19 -4.83", "Si -3.26 2.76 -2.13", "Si 2.70 -0.48 -4.85"]}, "run_times": ["the ground state of a slab in VASP, in PBEsol and then r²SCAN, with its answer to a field (97 atoms): 514 s on 16 vCPUs (AMD EPYC).", "the ground state of a slab in VASP, in PBEsol and then r²SCAN and then HSE06 (97 atoms): 656 s on 16 vCPUs (AMD EPYC).", "a core hole of a slab in VASP, in PBEsol and then r²SCAN, 5 runs (97 atoms): 252 to 366 s each on 16 vCPUs (AMD EPYC, Intel Xeon).", "a core hole of a slab in VASP, in PBEsol and then r²SCAN and then HSE06, 5 runs (97 atoms): 342 to 490 s each on 16 vCPUs (AMD EPYC, Intel Xeon)."]}